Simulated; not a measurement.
{"formula": "CdZr4(PO4)6", "space_group": "R-3", "property": "spin–orbit splittings at the band edges", "method": {"name": "r²SCAN with spin–orbit coupling", "program": "dft", "known_error": "In our tests on 11 semiconductors with no atom heavier than tellurium, r²SCAN's split-off energies were typically 5% under the measured ones (in Carrier and Wei, arXiv:cond-mat/0403409), while its gaps are usually too narrow, and its spin splittings have had only one test against measurement (Sakano et al., arXiv:1205.3005)."}, "notes": ["The bands, and so the gap, were made self-consistent with spin–orbit coupling, with no atom moved.", "The crystal has an inversion, which with time reversal keeps every level twofold, so no band's spins are split.", "Coordinates of k are in the reciprocal axes of the conventional cell.", "The remaining notes are on the crystal's structure and ground state.", "The gap in r²SCAN is typically 20 to 30% too narrow, by our tests."], "values": {"r²SCAN_gap_without_the_coupling_eV": 4.65, "r²SCAN_gap_with_the_coupling_eV": 4.65, "valence_top_at": "Γ", "conduction_bottom_at": "near k = (0.5, −0.47, 0.81)", "valence_spin_splitting_meV": 0, "valence_spin_splitting_coefficient_α_eV_Å": 0, "conduction_spin_splitting_meV": 0, "conduction_spin_splitting_coefficient_α_eV_Å": 0}, "structure": {"cell": {"a": 8.901, "c": 22.205}, "sites": [["Cd", "3a", 0, 0, 0], ["Zr", "6c", 0, 0, 0.1479], ["Zr", "6c", 0, 0, 0.3643], ["P", "18f", 0.0113, 0.2936, 0.7463], ["O", "18f", 0.0123, 0.1974, 0.8037], ["O", "18f", 0.0259, 0.202, 0.6909], ["O", "18f", 0.028, 0.208, 0.4133], ["O", "18f", 0.0245, 0.8379, 0.9196]], "relaxed_in": "r²SCAN", "starting_structure": "a calculated one from the Materials Project"}, "ground_state": {"method": "r²SCAN", "program": "dft", "energy_above_hull_meV_per_atom": 0, "magnetic_order": "none"}, "notes_on_the_results": {"notes": ["Without the coupling, neither edge is a threefold level that lies clear of the other bands, so no split-off energy is given."]}, "run_times": {"this_property": ["r²SCAN+SOC single point with band energies (35 atoms, 25 k-points, with a search for the band edges over many further k-points): 42 s on 16 vCPUs (AMD EPYC)."]}}